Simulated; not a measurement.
{"material": "amorphous SiO₂/largely crystalline HfO₂ with an oxide layer of 50% P and 50% U", "family": "dipole layers between amorphous silica and largely crystalline hafnia", "design": {"dopant": "U", "codopant": "P", "share": 50}, "added_cations_1e14_per_cm2": {"P": 3.63, "U": 3.63}, "method": "Learned potentials made this structure. NEP89 quenched the two films, and PET-MAD relaxed them, and then, with every mass set to 25 u, melted the middle of the stack at 5000 K, held it at 3200 K for 4.5 ps, cooled it to 1400 K in 9 ps and then to 100 K, and relaxed it. r²SCAN at 500 eV (PAW, Γ point, dipole correction) then relaxed it for up to 12 steps, towards 0.12 eV/Å. Atoms tagged 0 stayed where the potentials put them, and those tagged 2 moved as one body. The undoped stacks' and crystalline oxides' values were calculated beforehand in the DFT code, with the same PAW files. A threshold shift is the vacuum step of a blank, which is the same stack with a layer of HfO₂, less this stack's. In trials with P alone, no chain of bonds joined the silica to the hafnia in 3 of 16 cells. The shift of such a cell is that of two separate faces with the oxide between them, and not of a bonded gate stack.", "check_against_measurements": "This method missed its check: for six elements, differences between mean shifts were 0.32 V off, where 0.25 was allowed and predicting no change gives 0.44. That supports a large change's direction, and not its size. The other quantities are unchecked. No measured shift was compared for P. No measured shift was compared for U.", "limits": "There is no silicon channel, gate metal or fixed charge, and the layer was put at the interface by hand. The potentials have no explicit long-range electrostatics. PET-MAD's energies favour large dipoles more than r²SCAN's do, so it probably exaggerates differences between layers. The slab's free faces can set its gap. The melt's height is fixed by an assumed volume for each oxide, which the added thickness mostly repeats.", "note": "This is one small glass. Its step scatters from glass to glass by 0.6 to 1.2 V, depending on the layer, so only the mean of many is a prediction. A state's shares are as the DFT code divides it among the atoms, and another division would give other shares.", "zero_of_the_shifts": "The blank only adds HfO₂ to HfO₂, which should shift nothing, yet its vacuum step lies 0.26 ± 0.05 V from that of the stack with no layer, for an unknown cause. So the zero of these shifts is unsure by about that much, and those from the blank were mostly more negative than the measured ones.", "threshold_shift_of_all_cells_V": {"mean": -0.467, "standard_error": 0.073, "cells": 119, "mean_from_the_stack_with_no_layer": -0.19}, "r2SCAN": {"vacuum_step_hafnia_less_silica_eV": -0.96, "slab_gap_eV": 1.75, "highest_filled_state_shares": {"O": 0.95, "Si": 0.0, "Hf": 0.05, "U": 0.0, "P": 0.0}, "lowest_empty_state_shares": {"O": 0.1, "Si": 0.0, "Hf": 0.01, "U": 0.89, "P": 0.0}, "threshold_shift_V": -0.056, "largest_force_left_eV_per_angstrom": 0.766, "dopants": {"P": {"effective_coordination_number": 3.92, "oxygen_bond_angstrom": 1.542, "share_of_its_oxygens_on_Si": 0.12, "share_of_its_oxygens_on_Hf": 0.81}, "U": {"effective_coordination_number": 3.28, "oxygen_bond_angstrom": 1.926, "share_of_its_oxygens_on_Si": 0.0, "share_of_its_oxygens_on_Hf": 0.71}}, "Si_O_Si_bridges": 47, "oxygens_on_one_Si": 2, "O_O_bonds": 0}, "structure_from_the_learned_potentials": {"cell_angstrom": [10.5, 10.5, 31.0], "elements": "O Si O O O Si Si Si Si O O Si O O O O Si O O O O O O Si O Si O O O O O Si O O O O Si O O Si O O Si O Si Si O O O Si Si Si Si O Si Si O Si O O O Si Si O O O O O O O O O O Hf O O O Hf Hf Hf O O O Hf O O O O Hf Hf Hf Hf O Hf Hf O O O O O Hf Hf O O O Hf Hf Hf O O O O O O O Hf O O O O O O O Hf O O Hf Hf Hf O O Hf O O O O Hf O O O O O O Hf U O P O O O O P O O O O O P O O O P O O U O O O U U O O O O", "tags": "100111011111110000011000110101110111101010111000010100011101000001110001222211122121211111112122112221212221222211121112211212122111221122112212111111111111111111111111111111", "positions_angstrom": [[4.838, 10.081, 12.15], [4.524, 10.298, 6.107], [1.972, 4.996, 6.653], [3.255, 10.423, 10.138], [2.373, 4.71, 11.268], [4.4, 2.586, 12.127], [3.104, 3.962, 7.223], [9.909, 6.438, 12.384], [5.882, 9.16, 11.357], [0.983, 8.515, 10.482], [8.407, 6.475, 13.067], [0.816, 8.892, 12.056], [0.572, 2.561, 12.761], [7.438, 2.807, 10.542], [4.598, 0.019, 7.745], [3.506, 0.895, 5.443], [0.924, 6.164, 7.118], [7.426, 4.479, 6.5], [9.435, 8.549, 8.817], [1.802, 4.542, 13.997], [7.425, 9.468, 11.58], [1.912, 10.171, 7.048], [0.801, 6.593, 8.687], [9.848, 1.529, 6.451], [3.221, 5.528, 16.204], [7.415, 5.279, 12.55], [3.828, 8.836, 5.883], [8.35, 1.258, 12.462], [4.62, 3.964, 6.556], [3.595, 0.271, 15.095], [4.644, 5.754, 10.725], [10.462, 7.577, 9.648], [3.237, 8.404, 8.401], [5.865, 2.061, 12.513], [4.375, 3.115, 10.584], [3.474, 6.384, 12.976], [3.322, 0.002, 11.776], [7.57, 10.186, 7.7], [7.815, 3.782, 12.984], [2.565, 8.672, 6.927], [10.303, 4.918, 12.736], [9.697, 3.078, 6.858], [7.376, 2.47, 12.133], [5.668, 7.759, 12.096], [4.895, 6.384, 12.201], [2.15, 1.126, 6.326], [9.974, 0.565, 7.764], [9.91, 5.659, 6.734], [6.497, 2.114, 7.087], [3.659, 4.533, 10.241], [7.138, 0.727, 6.516], [8.7, 10.464, 11.588], [8.919, 4.444, 7.206], [8.658, 4.427, 8.824], [4.135, 9.626, 9.03], [7.352, 4.211, 9.749], [5.469, 9.086, 9.792], [2.855, 4.889, 12.829], [6.092, 4.233, 8.702], [2.194, 9.589, 12.485], [2.488, 2.455, 7.222], [8.942, 10.105, 8.582], [6.124, 3.7, 7.159], [1.508, 7.546, 6.444], [8.492, 1.073, 5.672], [7.3, 5.334, 10.925], [8.888, 0.314, 10.025], [9.714, 6.681, 10.788], [3.309, 4.565, 8.688], [6.03, 0.002, 5.571], [0.724, 1.404, 5.594], [10.01, 9.81, 12.23], [3.568, 2.782, 23.739], [5.318, 3.898, 24.02], [0.071, 5.308, 23.538], [5.311, 5.269, 25.489], [2.679, 4.125, 18.244], [7.089, 10.388, 21.42], [6.96, 5.341, 21.273], [7.071, 1.315, 25.129], [7.069, 0.059, 23.547], [3.731, 9.452, 19.886], [1.817, 0.019, 25.501], [7.476, 10.056, 18.168], [7.066, 8.033, 23.73], [5.273, 9.429, 21.893], [1.877, 9.525, 21.85], [7.592, 9.169, 14.402], [0.192, 0.558, 21.448], [3.51, 0.188, 21.493], [10.424, 5.379, 21.444], [1.868, 3.977, 16.344], [3.556, 5.309, 23.538], [5.17, 7.782, 20.325], [8.822, 3.897, 24.023], [8.815, 5.272, 25.49], [8.76, 4.204, 21.855], [3.806, 2.93, 15.593], [8.824, 0.02, 25.499], [5.319, 0.02, 25.503], [5.316, 9.15, 24.03], [1.876, 3.139, 19.944], [3.565, 0.058, 23.546], [6.91, 0.852, 19.63], [0.071, 2.782, 23.74], [3.562, 6.56, 25.124], [1.819, 3.9, 24.026], [8.448, 2.306, 19.712], [0.07, 0.06, 23.542], [0.064, 8.034, 23.733], [5.322, 2.462, 25.549], [1.811, 7.713, 25.553], [8.573, 6.355, 20.563], [0.449, 7.273, 21.057], [5.858, 6.008, 19.478], [3.57, 1.313, 25.129], [6.363, 6.412, 16.255], [2.026, 1.546, 21.449], [8.818, 9.231, 21.779], [1.821, 2.462, 25.557], [5.316, 7.71, 25.551], [0.189, 9.838, 19.814], [6.965, 8.863, 19.898], [7.063, 6.563, 25.119], [10.46, 2.208, 20.182], [7.061, 5.308, 23.534], [4.038, 9.419, 16.682], [8.816, 9.15, 24.026], [0.07, 1.311, 25.13], [4.654, 8.244, 15.112], [0.179, 5.301, 17.069], [9.283, 8.133, 20.033], [7.072, 2.783, 23.736], [8.812, 7.712, 25.55], [5.832, 6.835, 21.849], [2.194, 9.378, 17.569], [1.814, 9.15, 24.027], [3.564, 8.033, 23.739], [4.158, 7.545, 17.938], [1.574, 4.188, 21.687], [1.815, 5.27, 25.5], [8.82, 2.463, 25.556], [8.656, 1.249, 21.477], [0.064, 6.564, 25.123], [1.978, 8.192, 19.534], [5.514, 4.018, 17.553], [5.294, 2.875, 20.901], [4.073, 3.861, 13.044], [0.505, 7.52, 18.623], [8.749, 4.061, 18.503], [5.26, 4.044, 21.909], [10.199, 4.359, 18.141], [6.612, 3.324, 20.184], [4.03, 2.816, 20.087], [0.417, 3.028, 17.742], [0.478, 7.528, 12.913], [8.869, 1.092, 18.15], [3.472, 1.518, 16.009], [3.236, 6.932, 20.346], [3.223, 1.512, 12.293], [6.112, 9.406, 16.885], [0.398, 3.728, 13.622], [1.924, 1.757, 16.248], [5.981, 5.648, 13.197], [4.571, 5.53, 17.701], [0.392, 4.74, 19.514], [10.457, 3.616, 15.056], [10.281, 10.364, 16.285], [6.61, 7.876, 15.151], [0.632, 0.547, 17.686], [1.919, 1.209, 18.867], [4.182, 0.95, 17.27], [8.799, 8.68, 18.159], [5.402, 1.51, 21.628]]}, "structure_after_r2SCAN": {"cell_angstrom": [10.5, 10.5, 31.0], "elements": "O Si O O O Si Si Si Si O O Si O O O O Si O O O O O O Si O Si O O O O O Si O O O O Si O O Si O O Si O Si Si O O O Si Si Si Si O Si Si O Si O O O Si Si O O O O O O O O O O Hf O O O Hf Hf Hf O O O Hf O O O O Hf Hf Hf Hf O Hf Hf O O O O O Hf Hf O O O Hf Hf Hf O O O O O O O Hf O O O O O O O Hf O O Hf Hf Hf O O Hf O O O O Hf O O O O O O Hf U O P O O O O P O O O O O P O O O P O O U O O O U U O O O O", "tags": "100111011111110000011000110101110111101010111000010100011101000001110001222211122121211111112122112221212221222211121112211212122111221122112212111111111111111111111111111111", "positions_angstrom": [[4.793, 10.144, 12.137], [4.524, 10.298, 6.107], [1.972, 4.996, 6.653], [3.223, 10.43, 10.11], [2.312, 4.646, 11.28], [4.296, 2.561, 12.193], [3.104, 3.962, 7.223], [9.81, 6.414, 12.271], [5.81, 9.138, 11.408], [0.966, 8.5, 10.473], [8.359, 6.451, 13.006], [0.77, 8.843, 12.05], [0.293, 2.471, 12.953], [7.395, 2.792, 10.548], [4.598, 0.019, 7.745], [3.506, 0.895, 5.443], [0.924, 6.164, 7.118], [7.426, 4.479, 6.5], [9.435, 8.549, 8.817], [1.494, 4.596, 13.892], [7.364, 9.362, 11.692], [1.912, 10.171, 7.048], [0.801, 6.593, 8.687], [9.848, 1.529, 6.451], [1.807, 5.506, 16.598], [7.345, 5.275, 12.548], [3.828, 8.836, 5.883], [8.23, 1.2, 12.46], [4.62, 3.964, 6.556], [2.095, 0.209, 15.398], [4.551, 5.739, 10.71], [10.447, 7.583, 9.622], [3.237, 8.404, 8.401], [5.781, 2.083, 12.551], [4.323, 3.112, 10.654], [3.402, 6.276, 13.041], [3.26, -0.01, 11.746], [7.57, 10.186, 7.7], [7.72, 3.77, 12.989], [2.565, 8.672, 6.927], [10.149, 4.828, 12.389], [9.697, 3.078, 6.858], [7.296, 2.451, 12.141], [5.368, 7.779, 12.122], [4.781, 6.326, 12.189], [2.15, 1.126, 6.326], [9.974, 0.565, 7.764], [9.91, 5.659, 6.734], [6.497, 2.114, 7.087], [3.59, 4.499, 10.253], [7.138, 0.727, 6.516], [8.619, 10.397, 11.616], [8.919, 4.444, 7.206], [8.658, 4.427, 8.824], [4.135, 9.626, 9.03], [7.345, 4.198, 9.749], [5.46, 9.099, 9.817], [2.705, 4.805, 12.873], [6.092, 4.233, 8.702], [2.161, 9.538, 12.453], [2.488, 2.455, 7.222], [8.942, 10.105, 8.582], [6.124, 3.7, 7.159], [1.508, 7.546, 6.444], [8.492, 1.073, 5.672], [7.224, 5.32, 10.917], [8.798, 0.249, 10.05], [9.606, 6.723, 10.699], [3.309, 4.565, 8.688], [6.03, 0.002, 5.571], [0.724, 1.404, 5.594], [9.951, 9.754, 12.24], [2.028, 2.777, 24.063], [3.778, 3.894, 24.344], [-1.469, 5.304, 23.863], [3.771, 5.264, 25.813], [1.204, 4.115, 18.627], [5.55, 10.398, 21.752], [5.433, 5.326, 21.621], [5.531, 1.31, 25.454], [5.528, 0.054, 23.872], [2.155, 9.438, 20.238], [0.277, 0.014, 25.826], [5.939, 10.038, 18.505], [5.525, 8.028, 24.055], [3.722, 9.428, 22.208], [0.34, 9.533, 22.174], [6.032, 9.096, 14.698], [-1.365, 0.537, 21.779], [1.949, 0.225, 21.837], [8.893, 5.358, 21.756], [0.542, 3.921, 16.658], [2.016, 5.304, 23.863], [3.639, 7.803, 20.699], [7.281, 3.892, 24.347], [7.274, 5.267, 25.814], [7.233, 4.179, 22.167], [2.372, 2.86, 15.903], [7.283, 0.015, 25.824], [3.778, 0.015, 25.827], [3.775, 9.145, 24.354], [0.344, 3.114, 20.29], [2.025, 0.053, 23.87], [5.355, 0.85, 19.949], [-1.47, 2.777, 24.065], [2.021, 6.556, 25.448], [0.278, 3.895, 24.351], [6.906, 2.297, 20.02], [-1.47, 0.055, 23.866], [-1.476, 8.029, 24.058], [3.782, 2.457, 25.874], [0.27, 7.708, 25.878], [7.044, 6.345, 20.91], [-1.073, 7.26, 21.369], [4.354, 6.014, 19.831], [2.029, 1.308, 25.454], [4.748, 6.382, 16.596], [0.447, 1.551, 21.817], [7.305, 9.242, 22.087], [0.281, 2.457, 25.881], [3.776, 7.705, 25.876], [-1.315, 9.817, 20.121], [5.43, 8.862, 20.234], [5.523, 6.558, 25.443], [8.935, 2.151, 20.436], [5.521, 5.303, 23.859], [2.522, 9.357, 17.008], [7.276, 9.145, 24.35], [-1.47, 1.306, 25.454], [3.168, 8.214, 15.439], [-1.389, 5.268, 17.326], [7.756, 8.117, 20.383], [5.532, 2.778, 24.06], [7.271, 7.707, 25.875], [4.314, 6.833, 22.189], [0.652, 9.38, 17.889], [0.274, 9.145, 24.351], [2.023, 8.028, 24.064], [2.634, 7.601, 18.332], [0.034, 4.181, 22.003], [0.275, 5.265, 25.825], [7.279, 2.458, 25.881], [7.12, 1.249, 21.788], [-1.476, 6.559, 25.448], [0.47, 8.192, 19.865], [3.958, 4.008, 18.0], [3.775, 2.852, 21.249], [3.886, 3.752, 13.198], [-0.964, 7.465, 18.954], [7.246, 3.993, 18.768], [3.713, 4.041, 22.231], [8.692, 4.317, 18.398], [5.079, 3.314, 20.52], [2.496, 2.729, 20.463], [-1.082, 2.995, 17.955], [0.428, 7.442, 12.843], [7.321, 1.064, 18.469], [2.016, 1.445, 16.311], [1.73, 6.876, 20.642], [3.114, 1.481, 12.3], [4.626, 9.309, 17.19], [0.146, 3.815, 13.52], [0.488, 1.705, 16.604], [5.891, 5.632, 13.175], [3.052, 5.54, 18.159], [-1.145, 4.681, 19.8], [9.93, 3.995, 14.884], [8.793, 10.429, 16.632], [5.12, 7.824, 15.52], [-0.874, 0.586, 18.047], [0.461, 1.199, 19.221], [2.748, 0.879, 17.564], [7.27, 8.673, 18.503], [3.91, 1.507, 22.006]]}, "run_times": ["melt and quench of 2 cells with the learned potential PET-MAD, 64 runs (174 atoms): 2,369 to 5,615 s each on 4 vCPUs (AMD EPYC, Intel Xeon).", "r²SCAN relaxation, 128 runs (174 atoms): 483 to 8,116 s each on 16 vCPUs (AMD EPYC, Intel Xeon).", "HSE06 single point, 4 runs (174 atoms): 619 to 844 s each on 16 vCPUs (AMD EPYC)."]}